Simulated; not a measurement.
{"series": "Ions by the loss of OH2 from Cu(OH2)X, in the gas", "what_changes": "the ligand X", "about": "These values are gathered from the members' own records, and the series may have further members that aren't given here. A pair of members is compared in the methods that have both. The methods disagree on it if two put it in opposite orders, each by more than any stated margin, and it's otherwise too close to tell if one is within that margin. Signs are counted likewise. A percentage is null where the mean size is within the margin. Agreement between methods doesn't show that they're right.", "quantities": [{"quantity": "the threshold at 0 K of dissociative ionisation, in eV", "methods_and_checks": ["A threshold is the least energy that an electron has to bring for the parts at rest, with no barrier or resonance calculated, and a negative one means that the step gives out energy. Single points in PySCF, in a triple-zeta basis with diffuse functions (quadruple zeta for CCSD(T)), on ωB97X-D3(BJ) structures, with a shared spin–orbit shift and, unless the value is vertical, zero-point energy. A member may never have been made. Each ion has the lowest form that any start reached. Other isomers weren't searched for, and may lie lower. The check that follows covers only the members that are marked as within it. On 16 measured thresholds of dissociative ionisation (of halomethanes, three hydrides and three carbonyls), ωB97M-V is off by a mean of 0.25 eV (2.1%), which passes the limit of 3% that was set beforehand, as do its trends."], "members": [{"member": "e⁻ + CuCp(OH2) → CuCp⁺ + H2O + 2 e⁻ (X = Cp)", "ωB97M-V": 8.35, "PBE0-D3(BJ)": 8.28, "r²SCAN-D4": 8.37, "B2GP-PLYP-D3(BJ)": 8.47, "CCSD(T)": 8.58}, {"member": "e⁻ + CuCl(OH2) → CuCl⁺ + H2O + 2 e⁻ (X = Cl)", "ωB97M-V": 11.19, "PBE0-D3(BJ)": 11.1, "r²SCAN-D4": 11.17, "B2GP-PLYP-D3(BJ)": 11.35, "CCSD(T)": 11.43}, {"member": "e⁻ + Cu(acac)(OH2) → Cu(acac)⁺ + H2O + 2 e⁻ (X = acac, acetylacetonato)", "note": "The double hybrid lies 0.69 eV outside the other functionals' range for this value. Either side may be wrong, as where one determinant describes a species badly.", "ωB97M-V": 8.41, "PBE0-D3(BJ)": 8.15, "r²SCAN-D4": 8.04, "B2GP-PLYP-D3(BJ)": 9.1}, {"member": "e⁻ + Cu(nacnac)(OH2) → Cu(nacnac)⁺ + H2O + 2 e⁻ (X = nacnac, N,N'-dimethyl-2,4-pentanediiminato)", "note": "In the reference determinant of B2GP-PLYP-D3(BJ), Cu(nacnac)⁺ is a mixture of spins (⟨S²⟩ is 0.91, against 0.75 for a pure doublet), which makes B2GP-PLYP-D3(BJ) less sure.", "ωB97M-V": 6.97, "PBE0-D3(BJ)": 6.92, "r²SCAN-D4": 7.0, "B2GP-PLYP-D3(BJ)": 7.13}], "agreement": {"margin": 0.05, "all methods": {"on_each_member's_sign": {"agree": 4, "disagree": 0}, "on_each_pair's_order": {"agree": 5, "disagree": 1}}, "PBE0-D3(BJ) against ωB97M-V": {"on_each_member's_sign": {"agree": 4, "disagree": 0}, "on_each_pair's_order": {"agree": 5, "disagree": 1}, "mean_difference": -0.117, "mean_absolute_difference_as_percent_of_the_mean_size": 1.3, "mean_absolute_difference_in_changes_between_members_as_percent_of_their_mean_size": 5.1}, "r²SCAN-D4 against ωB97M-V": {"on_each_member's_sign": {"agree": 4, "disagree": 0}, "on_each_pair's_order": {"agree": 5, "disagree": 1}, "mean_difference": -0.085, "mean_absolute_difference_as_percent_of_the_mean_size": 1.3, "mean_absolute_difference_in_changes_between_members_as_percent_of_their_mean_size": 9.7}, "B2GP-PLYP-D3(BJ) against ωB97M-V": {"on_each_member's_sign": {"agree": 4, "disagree": 0}, "on_each_pair's_order": {"agree": 6, "disagree": 0}, "mean_difference": 0.283, "mean_absolute_difference_as_percent_of_the_mean_size": 3.2, "mean_absolute_difference_in_changes_between_members_as_percent_of_their_mean_size": 13.4}, "CCSD(T) against ωB97M-V": {"on_each_member's_sign": {"agree": 2, "disagree": 0}, "on_each_pair's_order": {"agree": 1, "disagree": 0}, "mean_difference": 0.235, "mean_absolute_difference_as_percent_of_the_mean_size": 2.4, "mean_absolute_difference_in_changes_between_members_as_percent_of_their_mean_size": 0.4}}}, {"quantity": "the threshold at 0 K of dissociative attachment, with the electron on what remains, in eV", "methods_and_checks": ["A threshold is the least energy that an electron has to bring for the parts at rest, with no barrier or resonance calculated, and a negative one means that the step gives out energy. Single points in PySCF, in a triple-zeta basis with diffuse functions (quadruple zeta for CCSD(T)), on ωB97X-D3(BJ) structures, with a shared spin–orbit shift and, unless the value is vertical, zero-point energy. A member may never have been made. Each ion has the lowest form that any start reached. Other isomers weren't searched for, and may lie lower. Thresholds of attachment aren't checked against measurements."], "members": [{"member": "e⁻ + CuCp(OH2) → CuCp⁻ + H2O (X = Cp)", "note": "CuCp⁻ keeps 1 imaginary mode, of up to 67i cm⁻¹, which pushing the atoms that way didn't remove.", "ωB97M-V": 0.11, "PBE0-D3(BJ)": -0.03, "r²SCAN-D4": -0.03, "B2GP-PLYP-D3(BJ)": 0.08, "CCSD(T)": 0.18}, {"member": "e⁻ + CuCl(OH2) → CuCl⁻ + H2O (X = Cl)", "ωB97M-V": -0.13, "PBE0-D3(BJ)": -0.24, "r²SCAN-D4": -0.23, "B2GP-PLYP-D3(BJ)": -0.1, "CCSD(T)": -0.04}, {"member": "e⁻ + Cu(acac)(OH2) → Cu(acac)⁻ + H2O (X = acac, acetylacetonato)", "ωB97M-V": 0.38, "PBE0-D3(BJ)": 0.26, "r²SCAN-D4": 0.27, "B2GP-PLYP-D3(BJ)": 0.42}], "agreement": {"margin": 0.05, "all methods": {"on_each_member's_sign": {"agree": 1, "disagree": 0, "too_close_to_tell": 2}, "on_each_pair's_order": {"agree": 3, "disagree": 0}}, "PBE0-D3(BJ) against ωB97M-V": {"on_each_member's_sign": {"agree": 2, "disagree": 0, "too_close_to_tell": 1}, "on_each_pair's_order": {"agree": 3, "disagree": 0}, "mean_difference": -0.123, "mean_absolute_difference_as_percent_of_the_mean_size": 59.7, "mean_absolute_difference_in_changes_between_members_as_percent_of_their_mean_size": 5.9}, "r²SCAN-D4 against ωB97M-V": {"on_each_member's_sign": {"agree": 2, "disagree": 0, "too_close_to_tell": 1}, "on_each_pair's_order": {"agree": 3, "disagree": 0}, "mean_difference": -0.117, "mean_absolute_difference_as_percent_of_the_mean_size": 56.5, "mean_absolute_difference_in_changes_between_members_as_percent_of_their_mean_size": 7.8}, "B2GP-PLYP-D3(BJ) against ωB97M-V": {"on_each_member's_sign": {"agree": 3, "disagree": 0}, "on_each_pair's_order": {"agree": 3, "disagree": 0}, "mean_difference": 0.0133, "mean_absolute_difference_as_percent_of_the_mean_size": 16.1, "mean_absolute_difference_in_changes_between_members_as_percent_of_their_mean_size": 13.7}, "CCSD(T) against ωB97M-V": {"on_each_member's_sign": {"agree": 1, "disagree": 0, "too_close_to_tell": 1}, "on_each_pair's_order": {"agree": 1, "disagree": 0}, "mean_difference": 0.08, "mean_absolute_difference_as_percent_of_the_mean_size": 66.7, "mean_absolute_difference_in_changes_between_members_as_percent_of_their_mean_size": 8.3}}}]}